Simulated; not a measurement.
{"fragment": "Al(CH2CHCH2)(N(CH3)2)2", "formula": "AlC7H17N2", "face": "CoAl(110)", "about": "Part of a network of reactions for the thermal atomic layer deposition of CoAl on itself. The slab was cut from the crystal at rev-vdW-DF2's lattice (a = 2.839 Å), and is 6.2 Å thick, with its lowest 50% of atoms held and Al and Co outermost. It's the face that NiAl and RhAl have lowest in rev-vdW-DF2, and its surface energy is 5% above that of CoAl's own lowest, (210), at the middle of the film's range of chemical potentials. In rev-vdW-DF2's tests of this slab with Cl, CO and an adatom, a finer k-mesh than the energies' moved an energy of adsorption by up to 0.02 eV (0.8%), a wider cell (where the site was the same) by 0.006 eV (0.3%), and more held layers by 0.04 eV (1.9%), where the percentages are of those energies' mean size. The clean slab has no moment in rev-vdW-DF2, but r²SCAN+rVV10 has a magnetic state that is 41 meV an atom lower, which isn't used.", "method": "Plane-wave PAW DFT. rev-vdW-DF2 made the structures and vibrations, from starts that learned potentials proposed, and r²SCAN+rVV10, optB88-vdW and RPBE are single points on those structures. optB88-vdW is close kin to rev-vdW-DF2, so their agreement shows little, and RPBE has no dispersion, so it binds large fragments too weakly. A star marks what is adsorbed. Each fragment is alone in its cell on a clean face, where a film that grows is crowded and rough. Energies are electronic, with no zero-point energy unless they say so. The slab is Al56Co56, with its lowest 56 atoms held, in a cell of 1.60 nm² by 25 Å, with a dipole correction. Its k-mesh is 2×2 shifted for structures and 2×2 shifted for energies, which are extrapolated from a Gaussian smearing of 0.2 eV. Each energy had a search for lower electronic states. rev-vdW-DF2's also tested for a magnet, and the other methods have spin only where it found one. Free molecules and solids were relaxed in rev-vdW-DF2 too, in cells and meshes of their own, and each method has one cutoff for them and the slab. Atoms count as bonded within 1.22 times the sum of their covalent radii plus 0.1 Å, and hollows of different stacking aren't told apart. Wavenumbers are with the slab held still, so by the reduced mass the stretch of a bond to one of its atoms is too low, by up to about half where that atom is much the lighter.", "search": "The learned potential PET-MAD relaxed 112 starts, which were made by docking it at random sites. It then tried 96 changes to the lowest. Another learned potential relaxed 144 more starts. DFT relaxed 4 of the proposed structures.", "known_errors": ["Against 9 binding energies of H, O and small molecules on Ru, Rh and Ir, derived from measurements, the mean absolute error was 0.33 eV (29% of the mean size) in rev-vdW-DF2, 0.49 (43%) in r²SCAN+rVV10, 0.33 (29%) in optB88-vdW and 0.29 (25%) in RPBE. In rev-vdW-DF2, all of them were too strong. RPBE's error is mostly that of NH₃ and two alkanes, which it binds too weakly or not at all. In rev-vdW-DF2, 7 differences between them of over 0.2 eV (0.61 on average) were 25% off, and 100% had the right sign. So rev-vdW-DF2 missed our pass mark (0.2 eV and 25%, with differences under 50% off and 85% right in sign). Trends between faces are barely tested. No measured case had a halogen, a precursor or a large ligand, or was on Mo or a compound.", "In all 26 whole reactions that were checked against tabulated enthalpies (of metal halides, carbonyls and RuO₄), all four methods put the way from the gaseous precursor to the film too far uphill, by a mean 1.6 to 1.9 eV a molecule (47% to 57% of the mean size). Their spread doesn't show this error, and how it's shared among the steps is unknown.", "A random 75 early fragments were searched again, about three times as hard and from another seed. In rev-vdW-DF2 that found a state over 0.1 eV lower (3% of a mean formation energy) in 6 of them, by at most 0.8 eV. The larger ones among them had had about 50 to 65 starts on PET-MAD, where later ones have 112."], "first_starts_that_became_something_else_on_PET-MAD": {"Al(CH2CHCH2)(N(CH3)2)* + N(CH3)2*": 3, "Al(CH2CHCH)(N(CH3)2)2* + H*": 3, "Al(N(CH3)2)2* + CH2CHCH2*": 2, "Al(CH2CCH2)(N(CH3)2)2* + H*": 1}, "adsorption_energy_eV": {"reaction": "Al(CH2CHCH2)(N(CH3)2)2(g) → Al(CH2CHCH2)(N(CH3)2)2*", "rev-vdW-DF2": -3.39, "r²SCAN+rVV10": -3.63, "optB88-vdW": -3.34, "RPBE": -1.16, "range": "2.47 eV, 86% of their mean size (0.29 eV without RPBE)", "signs": "agree"}, "formation_energy_eV": {"reaction": "Al(solid) + 7 CH4(g) + 2 NH3(g) → Al(CH2CHCH2)(N(CH3)2)2* + 8.5 H2(g)", "rev-vdW-DF2": 3.28, "r²SCAN+rVV10": 3.94, "optB88-vdW": 3.0, "RPBE": 6.79, "range": "3.79 eV, 89% of their mean size (0.94 eV without RPBE)", "signs": "agree"}, "desorption": {"about": "Whole, by detailed balance with an ideal gas, assuming that every collision sticks with no barrier, on 15 sites a nm². It may react sooner. The adsorbate's atoms vibrate harmonically on a rigid slab, with imaginary modes and those under 50 cm⁻¹ raised to that, which understates the entropy of what is loosely bound.", "°C": [200, 300, 400], "rev-vdW-DF2_zero_point_change_on_adsorbing_eV": 0.01, "free_energy_of_adsorption_at_10_Pa_eV": {"rev-vdW-DF2": [-1.63, -1.26, -0.89], "r²SCAN+rVV10": [-1.86, -1.49, -1.12], "optB88-vdW": [-1.58, -1.2, -0.83], "RPBE": [0.6, 0.97, 1.34]}, "log10_rate_constant_per_s": {"rev-vdW-DF2": [-13.6, -7.3, -2.9], "r²SCAN+rVV10": [-16.1, -9.3, -4.7], "optB88-vdW": [-13.0, -6.8, -2.5], "RPBE": [10.2, 12.3, 13.8], "range": [26.3, 21.6, 18.5], "range_without_RPBE": [3.1, 2.5, 2.2]}}, "in_rev-vdW-DF2": {"bonded": "Al to 2 Al and 1 Co; C to 1 Al and 2 Co; C to 1 Co; N to 1 Al (×2)", "bonds_to_the_slab_Å": {"Al1–Co(s)": [2.34], "Al1–Al(s)": [2.88, 2.89], "C2–Co(s)": [2.05, 2.28], "C2–Al(s)": [2.36], "C5–Co(s)": [2.08], "N14–Al(s)": [2.08], "N23–Al(s)": [2.09]}, "own_bonds_Å": {"C2–H4": 1.16, "C2–C5": 1.46, "Al1–C7": 2.05, "C5–C7": 1.51, "Al1–N14": 2.0, "C10–N14": 1.48, "N14–C15": 1.48, "Al1–N23": 1.99, "C19–N23": 1.48, "N23–C24": 1.48}, "bader_charge_e": -0.7, "bader_charges_e": {"Al1": 2.22, "C2": -0.44, "C5": -0.12, "C7": -0.58, "C10": 0.3, "N14": -1.47, "C15": 0.29, "C19": 0.3, "N23": -1.46, "C24": 0.29}, "work_function_eV": {"clean": 5.01, "with_it": 4.1}, "d_band_centre_of_the_bonded_atoms_when_clean_eV": -0.72, "largest_move_of_a_slab_atom_Å": 0.45, "wavenumbers_cm-1": "72 85 90 146 153 167 174 184 200 215 215 221 241 257 264 272 284 326 344 349 378 393 411 423 437 495 508 581 621 750 841 879 884 899 1015 1020 1023 1043 1074 1077 1084 1091 1096 1113 1133 1136 1177 1199 1201 1287 1340 1377 1381 1385 1407 1411 1413 1420 1431 1433 1438 1447 1453 1458 2382 2864 2884 2884 2887 2888 2892 2937 2939 2942 2947 2948 2961 2973 2981 2985 3008", "poses_and_their_eV_above_it_on_the_structures_mesh": [["Al to 2 Al and 1 Co; C to 1 Al and 2 Co; C to 1 Co; N to 1 Al (×2)", 0.0], ["Al to 2 Al and 2 Co; C to 1 Co (×3); N to 1 Al", 0.09], ["Al to 1 Al and 2 Co; C to 1 Al and 2 Co; H to 1 Co; C to 1 Co; N to 1 Co (×2)", 0.25], ["Al to 1 Al and 2 Co; C to 1 Co; C to 1 Al and 2 Co; H to 1 Co; N to 1 Co (×2)", 0.28]], "structure_Å": "Al1 0.00 0.00 2.06; C2 -3.17 -2.71 1.60; H3 -2.65 -3.55 2.10; H4 -4.31 -2.88 1.72; C5 -2.70 -1.40 2.02; H6 -3.49 -0.67 2.25; C7 -1.45 -1.21 2.86; H8 -0.95 -2.19 2.97; H9 -1.75 -0.89 3.88; C10 2.82 0.09 3.12; H11 2.54 0.29 4.17; H12 3.80 -0.42 3.12; H13 2.95 1.05 2.60; N14 1.81 -0.75 2.44; C15 1.80 -2.07 3.11; H16 1.14 -2.77 2.57; H17 2.82 -2.50 3.10; H18 1.46 -1.98 4.16; C19 0.79 2.71 3.23; H20 0.90 2.34 4.27; H21 0.49 3.77 3.27; H22 1.76 2.66 2.73; N23 -0.22 1.94 2.49; C24 -1.54 2.18 3.12; H25 -1.53 1.86 4.18; H26 -1.79 3.25 3.07; H27 -2.34 1.63 2.60; Al(s) -0.16 2.39 0.45; Al(s) 2.18 -0.85 0.39; Co(s) -0.08 0.00 -0.28; Al(s) -2.35 -4.16 -0.07; Co(s) -2.47 -1.68 -0.03; Co(s) -4.66 -3.19 -0.07"}, "doubts": ["Some of these results are doubtful; see the notes after them."], "notes_on_the_results": {"doubts": ["It had the program's warning on its electronic state: unconfirmed nonmagnetic state."]}, "run_times": ["a search for a fragment's poses with the learned potential PET-MAD (139 atoms): 1,001 s on 16 vCPUs (AMD EPYC).", "relaxations with a learned potential, and not DFT (139 atoms): 44 s on one shared H100.", "rev-vdW-DF2 relaxation of a slab, 5 runs (112 to 139 atoms): 90 to 844 s each on 16 vCPUs (AMD EPYC, Intel Xeon).", "rev-vdW-DF2 single point on a slab, with a search for lower electronic states, 4 runs (112 to 139 atoms): 39 to 1,338 s each on 16 vCPUs (AMD EPYC).", "r²SCAN+rVV10 single point on a slab, with a search for lower electronic states, 2 runs (112 to 139 atoms): 179 to 229 s each on 16 vCPUs (AMD EPYC).", "optB88-vdW single point on a slab, with a search for lower electronic states, 2 runs (112 to 139 atoms): 59 to 67 s each on 16 vCPUs (AMD EPYC, Intel Xeon).", "RPBE single point on a slab, with a search for lower electronic states, 2 runs (112 to 139 atoms): 37 to 50 s each on 16 vCPUs (AMD EPYC, Intel Xeon).", "rev-vdW-DF2 force constants of an adsorbate by finite differences in the DFT code, 5 runs (139 atoms): 689 to 2,483 s each on 16 vCPUs (AMD EPYC, Intel Xeon)."]}